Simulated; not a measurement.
{"formula": "MgSiO3", "space_group": "R-3", "property": "lattice thermal conductivity", "of": {"temperature_K": 600}, "method": {"name": "the phonons' Boltzmann equation with three-phonon, four-phonon and isotope scattering, and wave-like tunnelling between branches, on forces from r²SCAN", "program": "The DFT code, phono3py 4.13 and FourPhonon 1.3, with our own scripts for the force constants", "known_error": "In our test of r²SCAN near 300 K on 44 crystals that are bonded in three dimensions, it lay typically 13% above single crystals' measured values and 50% above polycrystals', and one in ten was off by a factor of 2."}, "notes": ["The crystal is taken as perfectly ordered, and any mixing of its elements on one kind of site, as in a solid solution, would usually lower the conductivity, and greatly if their masses differ widely.", "The conductivity is a mean over directions, for the perfect lattice as it is at 0 K, whether or not that survives to this temperature.", "The force constants were fitted to the forces in 142 randomly displaced supercells, with Born charges found by perturbation theory with r²SCAN.", "The strongest bonds set the cubic forces' share, which says little of a loosely held atom.", "The carriers' medians are weighted by the heat that each mode carries, and that of the free path needn't be the product of the other two. These medians follow whichever modes still carry the heat, so more scattering can raise them.", "Branches are counted from the lowest at each wavevector.", "The phonons' mesh has 1,089 wavevectors, and a listed mode's share of the heat is that of all its equivalent wavevectors together. The modes nearest Γ also stand for the longer waves that the mesh misses, so their shares, and those of the lowest frequencies, depend on the mesh.", "Tunnelling between branches is in the conductivity, and is left out of the shares of the heat and of the medians.", "The grains' walls are taken to scatter every phonon. The values by axis within one grain have the bulk crystal's tunnelling.", "Wavevectors q are in the reciprocal axes of the conventional cell.", "The remaining notes are on the crystal's structure and ground state.", "The gap in r²SCAN is typically 20 to 30% too narrow, by our tests."], "values": {"conductivity_W_per_m_K": 12, "conductivity_by_axis_W_per_m_K": {"a": 13, "b": 13, "c": 8.9}, "isotopically_pure_conductivity_W_per_m_K": 12, "conductivity_in_100_nm_grains_W_per_m_K": 9.1, "conductivity_by_axis_within_one_100_nm_grain_W_per_m_K": {"a": 10, "b": 10, "c": 6.7}, "frequency_below_which_heat_is_carried_in_100_nm_grains_cm-1": {"50%": 176, "90%": 464}, "percent_of_heat_by_the_lowest_three_branches_in_100_nm_grains": 70, "lattice_thermal_diffusivity_mm2_per_s": 2.8, "isochoric_heat_capacity_MJ_per_m3_K": 4.14, "heat_carriers": {"median_free_path_nm": 16, "median_speed_km_per_s": 5.5, "median_lifetime_ps": 2.5, "percent_of_heat_capacity_that_carries_half_the_heat": 1.2}, "frequency_below_which_heat_is_carried_cm-1": {"50%": 156, "90%": 418}, "percent_of_heat_by_frequency_cm-1": {"0 to 100": 31, "100 to 200": 35, "200 to 300": 14, "300 to 400": 9, "400 to 500": 5, "500 to 600": 3, "over 600": 4}, "percent_of_heat_by_branch": {"1": 21, "2": 30, "3": 26, "4": 2, "5": 2, "6": 2, "7 to 30": 18}, "modes_that_carry_the_most_heat": [{"branch": 3, "at": "q = (1/11, 0, 0)", "equivalent_wavevectors": 6, "frequency_cm-1": 82, "speed_km_per_s": 11, "lifetime_ps": 13, "percent_of_heat": 6.2}, {"branch": 2, "at": "q = (1/11, 0, 0)", "equivalent_wavevectors": 6, "frequency_cm-1": 50, "speed_km_per_s": 6.7, "lifetime_ps": 17, "percent_of_heat": 3.2}, {"branch": 2, "at": "q = (1/11, 0, 1/3)", "equivalent_wavevectors": 6, "frequency_cm-1": 73, "speed_km_per_s": 6.5, "lifetime_ps": 16, "percent_of_heat": 2.8}, {"branch": 3, "at": "q = (0, 0, 1/3)", "equivalent_wavevectors": 2, "frequency_cm-1": 81, "speed_km_per_s": 9.7, "lifetime_ps": 14, "percent_of_heat": 2.2}, {"branch": 2, "at": "q = (0, 1/11, 1/3)", "equivalent_wavevectors": 6, "frequency_cm-1": 73, "speed_km_per_s": 6.4, "lifetime_ps": 14, "percent_of_heat": 2.2}, {"branch": 1, "at": "q = (1/11, 0, 0)", "equivalent_wavevectors": 6, "frequency_cm-1": 37, "speed_km_per_s": 5.1, "lifetime_ps": 20, "percent_of_heat": 2.1}, {"branch": 1, "at": "q = (0, 1/11, 1/3)", "equivalent_wavevectors": 6, "frequency_cm-1": 66, "speed_km_per_s": 6.9, "lifetime_ps": 11, "percent_of_heat": 2.1}, {"branch": 3, "at": "q = (1/11, 1/11, 0)", "equivalent_wavevectors": 6, "frequency_cm-1": 140, "speed_km_per_s": 11, "lifetime_ps": 5.0, "percent_of_heat": 1.8}], "heat_capacity_weighted_anharmonic_linewidth_percent_of_frequency": 2.1, "cubic_forces_at_classical_thermal_displacements_percent_of_harmonic": 14, "four_phonon_percent_of_heat_carrying_phonons_scattering": 6, "tunnelling_percent_of_conductivity": 8}, "structure": {"cell": {"a": 4.731, "c": 13.562}, "sites": [["Mg", "6c", 0, 0, 0.1404], ["Si", "6c", 0, 0, 0.3422], ["O", "18f", 0.0113, 0.3807, 0.9264]], "relaxed_in": "r²SCAN", "starting_structure": "a calculated one from the Materials Project"}, "ground_state": {"method": "r²SCAN", "program": "dft", "energy_above_hull_meV_per_atom": 109, "magnetic_order": "none"}, "notes_on_the_results": {"notes": ["The conductivity would be 6% higher without four-phonon scattering, and unchanged in the relaxation-time approximation.", "Our own correction for the longest sound waves, which phono3py's mesh samples poorly, gives 10% of the conductivity.", "Tunnelling isn't calculated again for the mean values without four-phonon scattering, with one isotope of each element and in grains, but is held at 0.96 W/(m K).", "By the fitted force constants, the lowest optical mode at Γ is 289 cm⁻¹, moving the atoms mostly along c, with 83% of its kinetic energy on Mg and 14% on Si; and the lowest mode of the waves that double the cell, at q = (0, 0, 3/2), is 158 cm⁻¹, moving the atoms mostly perpendicular to c, with 53% of its kinetic energy on O and 41% on Si.", "A separate calculation of its harmonic spectrum, by frozen waves, found no imaginary mode at its own wavevectors.", "The remaining notes are on the crystal's structure and ground state.", "The crystal lies 109 meV per atom above another structure of this formula, a measured one (COD 1548551) in space group P2_1/c."]}, "run_times": {"this_property": ["Drawing of randomly displaced supercells: 2 s on 4 vCPUs (AMD EPYC).", "r²SCAN single point, 144 runs: from 7 s (30 atoms, 9 k-points) to 22 s (50 atoms, 12 k-points) on 4 vCPUs (AMD EPYC), summing to 34 min.", "r²SCAN single point, 2 runs (50 atoms, 16 k-points): 10 to 12 s each on 16 vCPUs (AMD EPYC).", "r²SCAN DFPT permittivity and Born charges with their ground state (10 atoms, 100 k-points, further k-points of its own for the field's response): 3 s on 16 vCPUs (AMD EPYC).", "phono3py and FourPhonon, phonon Boltzmann transport with three-phonon scattering and randomly sampled four-phonon processes, after a fit of force constants to given forces (10 atoms, 1,089 three-phonon q-points): 5.0 min on 16 vCPUs (AMD EPYC).", "Together these used 3.7 vCPU-hours."]}}